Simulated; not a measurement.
{"formula": "MnFe2O4", "space_group": "Fd-3m", "property": "the thermal expansion, the Grüneisen parameter, and the volume and bulk modulus when warm", "method": {"name": "quasi-harmonic phonons, starting from the crystal as relaxed in r²SCAN+U (U = 1.7 eV on Mn and 2.5 eV on Fe)", "program": "The DFT code; the learned potential PET-OMat", "settings": {"functional": "PBEsol", "axes": false}, "run_in": "PBEsol", "by_quantity": ["bulk modulus: PBEsol, Reuss's bound at 300 K, on the crystal relaxed again in that", "Grüneisen parameter, linear thermal expansion: PBEsol, quasi-harmonic to first order, at 300 K, on the crystal relaxed again in that", "heat capacity: PBEsol, quasi-harmonic to first order, at constant pressure, with the electrons' part, if any, at 300 K, on the crystal relaxed again in that", "mean linear thermal expansion: PBEsol, quasi-harmonic to first order, on the crystal relaxed again in that"], "in_general": "Phonons at a few wavevectors are calculated with the crystal pulled and pushed, after relaxing it in the chosen functional. Grüneisen's relation gives the expansion, at the volume of 0 K. Further anharmonicity and magnetic disorder are left out. For 50 simple crystals at 300 K, PBEsol and r²SCAN were typically 5–10% off measurement, and one time in ten a quarter off (Adachi, 2009; Corruccini and Gniewek, 1961; others). The DFT code gives the forces and stresses. Our own scripts take the compliance and the phonons by finite differences, and sum over the modes. Learned potentials, on structures that they relaxed, usually guide the choice of wavevectors and swelling.", "caveats": ["Learned potentials only chose its wavevectors and screened its stability.", "This first-order formula was chosen here over the full quasi-harmonic one because it matched measured expansions better, and this crystal may have been among those compared.", "It is calculated as a normal spinel, with all the Mn on the tetrahedral sites. Real samples are partly inverted."]}, "structure": {"origin_choice": 2, "cell": {"a": 8.532}, "sites": [["Mn", "8a", 0.125, 0.125, 0.125], ["Fe", "16d", 0.5, 0.5, 0.5], ["O", "32e", 0.2613, 0.2613, 0.2613]], "relaxed_in": "r²SCAN+U (U = 1.7 eV on Mn and 2.5 eV on Fe)", "starting_structure": "a measured one from the Crystallography Open Database"}, "values": {"mean_linear_thermal_expansion_at_300_K_by_PBEsol_in_10⁻⁶/K": 5.7, "mean_linear_thermal_expansion_from_300_to_1000_K_by_PBEsol_in_10⁻⁶/K": 6.6, "mean_Grüneisen_parameter_at_300_K_by_PBEsol": 0.82, "thermal_pressure_coefficient_at_300_K_by_PBEsol_in_MPa/K": 2.79, "Reuss_bulk_modulus_at_300_K_by_PBEsol_in_GPa": "161.3 (and 165.6 at 0 K without vibrations)", "heat_capacity_at_constant_pressure_at_300_K_by_PBEsol_in_J/(K·mol_of_atoms)": 21.0, "volume_at_300_K_with_vibrations_by_PBEsol_in_Å³_per_atom": "10.33 (and 10.24 without them)", "mean_linear_thermal_expansion_at_300_K_in_the_full_quasi-harmonic_approximation_by_PBEsol_in_10⁻⁶/K": 5.9, "share_of_the_positive_part_of_the_expansion_at_300_K_that_modes_with_a_negative_Grüneisen_parameter_cancel_by_PBEsol_in_%": 10}, "notes_on_the_results": {"notes": ["Thermal expansion, quasi-harmonic to first order, in the DFT code with PBEsol, after relaxing the crystal again in that method, to 10.24 Å³ per atom. There it has lost its gap, so these are the phonons of another electronic state. Its largest moment there is 3.50 μB, where r²SCAN+U gave 3.99. The phonons are frozen waves at 2 special wavevectors, in supercells of up to 28 atoms, with the crystal pulled and pushed by up to 0.8%. As a check, a set that samples the zone more coarsely (one special wavevector, in a supercell of 28 atoms) gives a mean coefficient of 5.7 × 10⁻⁶/K and a mean Grüneisen parameter of 0.81. Both sets were chosen by the learned potential PET-OMat, which gives 6.2 × 10⁻⁶/K for the mean coefficient, on a structure that the potential relaxed and DFT didn't.", "At 300 K the mean linear coefficient is 5.7 × 10⁻⁶/K. The mean coefficient is 1.3 at 100 K, 4.3 at 200 K, 6.4 at 400 K, 6.6 at 500 K, 6.8 at 700 K, 6.7 at 1000 K and 6.4 at 1300 K, and averages 6.6 from 300 to 1000 K. The modes and the stiffness are kept as at 0 K, so a real crystal's coefficient usually rises further when hot.", "At 300 K the coefficient is the mean Grüneisen parameter, 0.82, times the heat capacity, 3.38 J/(K cm³), over three times the bulk modulus, 162.5 GPa by Reuss's bound, all at the volume that zero-point motion gives at 0 K. The first two multiply to the thermal pressure coefficient, by which the pressure rises at fixed volume: 2.79 MPa/K. The full quasi-harmonic approximation, which lets the crystal soften as it swells and here, as a simplification, takes each frequency as a straight line in the strain, gives 5.9 × 10⁻⁶/K, which is no surer.", "The lowest third of the modes, at 158 cm⁻¹ on average and with 59% of their kinetic energy on Fe, have a Grüneisen parameter of 0.22, and add 0.6 × 10⁻⁶/K to the mean coefficient. For the middle third (291 cm⁻¹, 64% on O) those are 1.21 and 2.8, and for the highest (451 cm⁻¹, 91% on O) 1.40 and 2.6. In the coarser set of wavevectors the parameters differ from these by up to 0.09, and the frequencies by up to 2%. The electrons add −0.3 × 10⁻⁶/K to the mean coefficient. Modes with a negative Grüneisen parameter cancel 10% of what the rest adds. In the coarser set that share is 12%.", "Zero-point motion changes the static crystal's volume by +0.66%, and warming to 300 K by a further +0.25%, which makes 10.33 Å³ per atom. That takes the bulk modulus from the static crystal's 165.6 GPa to 161.3. The heat capacity at 300 K is 21.0 J/(K·mol of atoms) at constant volume, and 21.0 at constant pressure. Of each, 0.3 is the electrons'.", "The calculated modes' frequencies follow, in cm⁻¹ at the volume of 0 K, with each one's Grüneisen parameter under an even pressure in brackets. At L, which stands for 50.0% of the zone: 2 × 83 (−1.15), 2 × 111 (0.13), 111 (0.87), 2 × 144 (0.60), 2 × 166 (0.55), 172 (−0.25), 189 (−0.28), 214 (0.46), 230 (0.87), 2 × 245 (1.14), 2 × 264 (2.41), 2 × 266 (0.58), 2 × 283 (1.03), 293 (1.05), 307 (1.95), 309 (0.83), 2 × 315 (1.28), 2 × 318 (1.09), 347 (1.01), 377 (0.47), 2 × 393 (0.79), 2 × 398 (0.47), 416 (1.71), 466 (1.90), 2 × 510 (2.17), 2 × 513 (2.43), 563 (1.91), 564 (1.66). At X, which stands for 50.0% of the zone: 2 × 106 (−1.29), 2 × 112 (0.43), 2 × 150 (−0.32), 2 × 150 (1.23), 2 × 159 (−0.41), 2 × 219 (0.83), 2 × 226 (1.45), 2 × 242 (0.80), 2 × 266 (0.45), 2 × 285 (2.20), 2 × 286 (1.33), 2 × 314 (0.99), 2 × 324 (1.42), 2 × 334 (0.72), 2 × 348 (0.69), 2 × 366 (1.11), 2 × 406 (0.36), 2 × 428 (1.83), 2 × 500 (2.34), 2 × 521 (2.27), 2 × 572 (1.78).", "In DFT the crystal is stable at the wavevectors that were calculated, near the volume that zero-point motion gives it, and hasn't been tested elsewhere. The electrons are smeared by 0.25 eV, which can hide an instability that comes from states near the Fermi level. The crystal is stable throughout the zone in the learned potential PET-OMat, on a structure that the potential relaxed and DFT didn't. Left out are defects, melting and other changes of phase, and any anharmonicity beyond the modes' shift with strain. The spins keep their order at 0 K, so what its loss does to the volume, which makes Invar and other magnets shrink, is left out too."]}, "run_times": {"this_calculation": ["PBEsol single point, 10 runs (14 atoms, spin-polarised): from 5 s (4×4×4 k-mesh) to 23 s (9×9×9 k-mesh) on 4 vCPUs, summing to 2.2 min.", "PBEsol single point, 20 runs (28 atoms, spin-polarised): from 62 s (96 k-points) to 7.8 min (108 k-points) on 16 vCPUs, summing to 60 min.", "PBEsol relaxation (14 atoms, 6×6×6 k-mesh, spin-polarised, 7 steps): 52 s on 4 vCPUs (Intel Xeon).", "The learned potential PET-OMat, relaxation, and quasi-harmonic phonons in supercells (14-atom unit cell): 60 s on 4 vCPUs (AMD EPYC).", "Together these used 16 vCPU-hours."]}}